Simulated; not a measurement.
{"formula": "FeRh6Pd", "space_group": "P4/mmm", "property": "magnetocrystalline anisotropy and orbital moments", "method": {"name": "r²SCAN with spin–orbit coupling, in the projected form, by second variation, summed by tetrahedra", "program": "dft", "known_error": "On 20 ferromagnetic metals in our tests, given their measured structures and orders, it had the measured easy direction for 16 and the anisotropy constant within a factor of two for 10, but another order can reverse its sign. r²SCAN has no unique form for spins that can tilt. On 60 random magnets with small cells, in the DFT code but with smearing, older PAW data and coarser k-meshes, the spin–orbit part in its multicollinear form, which we trust less, differed from the projected form's by a median of 21%, and had the other sign for 6. In the projected form, second variation came within 10% of self-consistent runs for 56 of the 58 of those that had both."}, "notes": ["The anisotropy is for 0 K, and includes the dipolar energy. We haven't tested the orbital moments against measurements.", "An element's sites are numbered as they come in the structure.", "The remaining notes are on the crystal's structure and ground state.", "r²SCAN puts the magnetic metals Cr, Fe and Co too low in energy beside many of their compounds, so one that has been made can seem unstable, most of all where that element is among its competing phases.", "r²SCAN can give a metal moments that are too large, or that the real one lacks, and can choose the wrong order."], "structure": {"cell": {"a": 3.8, "c": 7.622}, "sites": [["Fe", "1a", 0, 0, 0], ["Rh", "1c", 0.5, 0.5, 0], ["Rh", "1d", 0.5, 0.5, 0.5], ["Rh", "4i", 0, 0.5, 0.2435], ["Pd", "1b", 0, 0, 0.5]], "relaxed_in": "r²SCAN", "starting_structure": "a calculated one from the Alexandria database"}, "values": {"anisotropy_constant_MJ_per_m3": 0.26, "anisotropy_energy_meV_per_magnetic_atom": 0.18, "easy_axis": "c", "direction_is_clear_of_the_k_point_error": true, "orbital_moments_μB": {"spins along c": {"Fe": 0.055, "Rh1": 0.014, "Rh3": 0.016}, "spins along a": {"Fe": 0.059, "Rh1": 0.012, "Rh3": 0.014}}}, "ground_state": {"method": "r²SCAN", "program": "dft", "energy_above_hull_meV_per_atom": 63, "magnetic_order": "antiferromagnetic"}, "notes_on_the_results": {"notes": ["In the calculated order, spins are parallel out to 7.60 Å, and opposed in all of the Fe–Fe pairs at 7.62 Å and in none at 8.50 Å. The real crystal's pattern can be another.", "Spin–orbit coupling is added to the collinear state by second variation. In r²SCAN the spin moments within atomic spheres are Fe ±3.39, Rh1 ±0.30, Rh3 ±0.30 μB. The magnetic atoms are taken to be those of Fe.", "The easy axis is c. Spins at right angles to it, along a, cost 0.180 meV per magnetic atom more, so K = 0.263 MJ/m³, to within about 0.067 from the k-points and how they are summed.", "In meV per magnetic atom, the energy along a less that along c is made of +0.243 from spin–orbit coupling in second variation with smearing, +0.051 from removing the smearing and −0.113 from the dipolar fields between the atoms (without a sample's shape). Half the change in each element's spin–orbit energy is Fe −0.132, Rh +0.378, Pd −0.007. That splits what two elements cause together equally between them, and would add up to the first part if second order were exact.", "Orbital moments are means over a site's atoms, projected on orthogonalised (Löwdin) atomic orbitals, in second variation, and positive where parallel to the atom's spin.", "The dipolar part is summed over the spin density of the run without spin–orbit coupling. It leaves out each atom's field on itself, taking an atom to be all the points that lie nearest to it.", "In its projected form, r²SCAN sees the spin density only along the direction that is being tested, so a tilt of the spins away from that direction has no exchange field.", "The finest k-mesh has 5,400 points. The directions' energies are summed on it by tetrahedra, which have no smearing but converge more slowly with the k-mesh. The density, the spin and orbital moments and the elements' shares have a Gaussian smearing of 0.1 eV. The PAW data and the cutoff, of 561 eV, are the defaults of the DFT code."]}, "run_times": {"this_property": ["r²SCAN single point (16 atoms, 200 k-points, spin-polarised): 49 s on 8 vCPUs (Intel Xeon).", "NumPy and SciPy, dipolar sum over the spin density: 11 s on 8 vCPUs (Intel Xeon).", "r²SCAN single point with force-theorem magnetic anisotropy, continued from the converged state, 2 runs (16 atoms, 200 k-points, spin-polarised): 8.9 min (1,600-point k-mesh for the non-self-consistent bands) and 18 min (5,400-point k-mesh for the non-self-consistent bands) on 8 vCPUs (Intel Xeon).", "Together these used 3.7 vCPU-hours."]}}